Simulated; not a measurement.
{"series": "Single impacts of N at 25 eV on bare Si(100), with buckled dimers (p(2×2)), along the normal", "what_changes": "the aim", "about": "These values are gathered from the members' own records, and the series may have further members that aren't given here. A pair of members is compared in the methods that have both. The methods disagree on it if two put it in opposite orders, each by more than any stated margin, and it's otherwise too close to tell if one is within that margin. Signs are counted likewise. A percentage is null where the mean size is within the margin. Agreement between methods doesn't show that they're right.", "quantities": [{"quantity": "the share of its energy that the projectile takes away, in %", "methods_and_checks": ["Each value is from one trajectory of a neutral atom into a slab at rest, by Born–Oppenheimer dynamics in VASP in the functional that is named. It hasn't been checked against measurements. The periodic cells are small, which can change what leaves and the damage. Such cells were tested against much larger ones with Ar, on a learned potential. Where either cell lost an atom off its top, both lost as many in about 70%. The counts of broken bonds differed by 28% of their mean. Bonds are judged by distance."], "members": [{"member": "a point 0.1 Å from the highest Si atom", "note": "In r²SCAN: The N is reflected, and keeps 3.00 eV (12.0% of its energy). Nothing else leaves within 527 fs. Once relaxed, atoms of the slab that have moved by over 1 Å: 6 Si (the deepest began 5.5 Å beneath the host's top), of which 3 took a like atom's place. The furthest move is 4.48 Å. Bonds between its remaining atoms that are broken: 15 Si–Si. New ones: 20 Si–Si (2.33 to 2.77 Å). Its own record lists a doubt.", "r²SCAN": 12.0}, {"member": "point 1 of an evenly scattered sequence", "note": "In r²SCAN: The N stays, and once relaxed lies 2.7 Å beneath the host's top, bonded to 4 Si (1.81 to 1.95 Å). Nothing leaves within 324 fs. Once relaxed, atoms of the slab that have moved by over 1 Å: 7 Si (the deepest began 4.1 Å beneath the host's top), of which 1 took a like atom's place. The furthest move is 2.87 Å. Bonds between its remaining atoms that are broken: 14 Si–Si. New ones: 15 Si–Si (2.26 to 2.55 Å). Its own record lists a doubt.", "r²SCAN": 0.0}]}, {"quantity": "the projectile's greatest depth beneath the host's highest atom, in Å", "methods_and_checks": ["Each value is from one trajectory of a neutral atom into a slab at rest, by Born–Oppenheimer dynamics in VASP in the functional that is named. It hasn't been checked against measurements."], "members": [{"member": "a point 0.1 Å from the highest Si atom", "note": "Its own record lists a doubt.", "r²SCAN": -0.96}, {"member": "point 1 of an evenly scattered sequence", "note": "Its own record lists a doubt.", "r²SCAN": 3.73}]}, {"quantity": "the greatest kinetic energy of any of the slab's atoms, in eV", "methods_and_checks": ["Each value is from one trajectory of a neutral atom into a slab at rest, by Born–Oppenheimer dynamics in VASP in the functional that is named. It hasn't been checked against measurements."], "members": [{"member": "a point 0.1 Å from the highest Si atom", "note": "Its own record lists a doubt.", "r²SCAN": 22.56}, {"member": "point 1 of an evenly scattered sequence", "note": "Its own record lists a doubt.", "r²SCAN": 11.0}]}, {"quantity": "the potential energy at the step with the greatest force on the projectile, in eV", "methods_and_checks": ["Single points in VASP on structures from one r²SCAN trajectory for each member, counted from the slab at rest and the projectile far away. All the methods share those structures, and what an impact leaves is partly chance, so their agreement doesn't make a jump between members a trend. No such energy has been checked against a measurement."], "members": [{"member": "a point 0.1 Å from the highest Si atom", "note": "Its own record lists a doubt.", "r²SCAN": 16.47, "r²SCAN+rVV10": 16.44, "PBEsol": 15.96, "RPBE": 16.87, "HSE06": 16.52}, {"member": "point 1 of an evenly scattered sequence", "note": "Its own record lists a doubt.", "r²SCAN": 6.65, "r²SCAN+rVV10": 6.58, "PBEsol": 5.86, "RPBE": 6.98}], "agreement": {"margin": 0.2, "all methods": {"on_each_member's_sign": {"agree": 2, "disagree": 0}, "on_each_pair's_order": {"agree": 1, "disagree": 0}}, "r²SCAN+rVV10 against r²SCAN": {"on_each_member's_sign": {"agree": 2, "disagree": 0}, "on_each_pair's_order": {"agree": 1, "disagree": 0}, "mean_difference": -0.05, "mean_absolute_difference_as_percent_of_the_mean_size": 0.4, "mean_absolute_difference_in_changes_between_members_as_percent_of_their_mean_size": 0.4}, "PBEsol against r²SCAN": {"on_each_member's_sign": {"agree": 2, "disagree": 0}, "on_each_pair's_order": {"agree": 1, "disagree": 0}, "mean_difference": -0.65, "mean_absolute_difference_as_percent_of_the_mean_size": 5.6, "mean_absolute_difference_in_changes_between_members_as_percent_of_their_mean_size": 2.9}, "RPBE against r²SCAN": {"on_each_member's_sign": {"agree": 2, "disagree": 0}, "on_each_pair's_order": {"agree": 1, "disagree": 0}, "mean_difference": 0.365, "mean_absolute_difference_as_percent_of_the_mean_size": 3.2, "mean_absolute_difference_in_changes_between_members_as_percent_of_their_mean_size": 0.7}}}, {"quantity": "the lasting energy of the relaxed slab and of all that left it, in eV"}]}